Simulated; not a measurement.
{"reaction": "[Fe(H₂O)₆]³⁺ + CN⁻ ⇌ [Fe(CN)(H₂O)₅]²⁺ + H₂O", "what": "Binding of CN⁻, to give Fe(III) with 1 × cyanide, at a net charge of +2", "ligand": {"name": "cyanide", "as_a_neutral_molecule": "HCN", "SMILES_without_its_movable_protons,_and_with_its_donors_numbered": "[C-:1]#[N:2]"}, "about": "An equilibrium in water at 25 °C and infinite dilution, of the sort that decides what wet etches, cleans and polishes dissolve and keep in solution. A complex here has one central atom, and is given in its lowest form found, with whatever number of bound waters that has. Ions and ligands are crossed to fill series, so many of these species would really precipitate, polymerise or react further, or form too slowly to be seen, and none of that is considered.", "series": ["Binding of CN⁻, to give M(III) with 1 × cyanide, at a net charge of +2", "Binding of L, with a charge of −1, to give Fe(III) with 1 × L, at a net charge of +2", "Binding of CN⁻, to give Fe(III) with n × cyanide, at a net charge of +3 − n"], "method": {"solvent": "There are two models of the water, both inside a continuum. The fuller one gives each solute 12 explicit outer waters, beyond any that are bound to its centre. The other has no outer waters. The continuum has no hydrogen bonds, and hydrates small or highly charged ions too weakly, so without outer waters a reaction that neutralises charge is often too favourable by many powers of ten.", "structures": "The learned potential OrbMol-v2, with a cheap continuum and corrections from DFT, searched the number of bound waters, the donors, the protons' places, the shape and the conformation. The lowest forms were then relaxed in B3LYP-D4 by PySCF, in C-PCM water with SMD's radii, with def2-SVP on H to F, def2-TZVP on heavier atoms (less the main groups' f functions), and diffuse functions on N, chalcogens and halogens. They were ranked by their free energy in ωB97M-V, the main method, less 8 kJ/mol for each bound water, which is our estimate of its gain from outer waters. The lowest was given outer waters, as were any close second and any likely form with one or two more bound waters, which may last only among outer ones. The lowest of those was then taken, by that method and the potential's vibrations, or by DFT's own where those were in doubt. It's used in every method. The model with no outer waters uses the form from which that cluster was begun, which needn't be its own lowest. Except under its clusters, a species is described below as it is with no outer waters.", "outer_waters": "The learned potential searched about 250 arrangements of the outer waters on that form, and B3LYP-D4 relaxed the whole of the likeliest cluster in which the solute keeps its protons and ligands. Its vibrations are from one-sided differences of DFT's forces, less the potential's estimate of their anharmonic error. A solute X has the chemical potential of X(H₂O)₁₂, less that of (H₂O)₁₂ at a twelfth of the liquid's concentration. One minimum so stands for the liquid's many arrangements. Bound waters may come off as it relaxes, which leaves more than 12 outer ones, and those further ones are subtracted at water's own chemical potential. The solute's conformation isn't searched again among the waters, so it may keep an inner hydrogen bond that they would really open. A free ligand, or an ion with only water's ligands, usually has the mean of two or three independent searches. Any CCSD(T) value with outer waters is ωB97M-V's, plus what CCSD(T) changes in the reaction without them, in which each proton is for this counted as H₃O⁺ less H₂O. There is none if a species has another form among the waters.", "free_energies": "All methods share the terms for nuclear motion: a rigid rotor with B3LYP-D4's unscaled harmonic vibrations, from differences of its forces, with Grimme's free-rotor entropy for modes under about 100 cm⁻¹. Small imaginary wavenumbers, which waters' nearly free turns often give, count as real. The terms include the spin's multiplicity and the symmetry number, which for a complex and its clusters is that of its donors on the nearest ideal polyhedron, halved if it's chiral and its ligand isn't. A linear complex has the whole molecule's, if that is larger. Other forms, conformers and orbital degeneracy aren't counted. Solutes are at 1 mol/L, and water is the pure liquid.", "stand_ins": "So it searched again, with a closed-shell element standing in for the centre, for the forms of [Fe(CN)(H₂O)₅]²⁺. DFT relaxed both results with the real element, and the second was taken if it was clearly lower or a new form.", "energies": "Final energies are single points by PySCF, in the def2-TZVPD basis with density fitting, in SMD's continuum of water at 25 °C, with SMD18's radii for Br and I and at least 2 Å for each metal. Elements past Kr have def2's scalar-relativistic core potentials, and there is no other relativity, no spin–orbit coupling and no counterpoise correction. The second continuum is C-PCM, with 1.2 times the van der Waals radii (1.32 Å for H, and at least 2.4 Å for metals) and no surface tensions. The values in a vacuum are on the same structures. There most ions with two or more negative charges don't bind their last electrons, which only the basis holds in. Open shells are unrestricted. Several fillings of the centre's open shell were tried where its levels lie close.", "water": "With outer waters, a water molecule's chemical potential is the step from (H₂O)₁₂ to (H₂O)₁₃, by the means of about 16 searches of each. Without them, it's that of one molecule in the continuum, at 55.34 mol/L.", "properties": "Charges, spins and Wiberg's bond orders are of ωB97M-V's orbitals in SMD, in intrinsic atomic orbitals that are built on the free atoms' Hartree–Fock orbitals. The frontier levels are that calculation's too, where the lowest empty one is often a diffuse state, and the dipole is about the centre of mass.", "tests": "Of 464 species that were searched again with twice the starts, 13 came out over 14 kJ/mol lower with outer waters, which is 2.5 powers of ten in a constant, and 13 as much higher. The largest fall was 25 kJ/mol. Of 925 searches of outer waters on ions that had several, 1 ended over 25 kJ/mol above their middle one, or the lower of two. Such a stray is left out, but wouldn't be noticed in a complex with a ligand, which nearly always has only one. In 189 reactions with no outer waters, ωB97M-V/def2-QZVPPD was 2.9 kJ/mol from the main method on average (4.2% of their free energies' mean size). In 189 reactions with no outer waters, ωB97M-V by Psi4 was 0.9 kJ/mol from the main method on average (1.3% of their free energies' mean size).", "runs": "The runs below include those on rival forms, whose warnings needn't apply to the forms that are used."}, "doubts": ["Some of these results are doubtful; see the notes after them."], "results": [{"model": "with 12 outer waters", "equation": "[Fe(H₂O)₆]³⁺ + CN⁻ ⇌ [Fe(CN)(H₂O)₅]²⁺ + H₂O", "known_error": "Against 553 binding constants that were measured, or follow from measured constants, ωB97M-V's values with 12 outer waters were 2.5 powers of ten off on average (50% of their mean size), with a mean error of +1.8. The other methods' average misses were: PBE0-D3(BJ) 3.3, r²SCAN-D4 2.9, CCSD(T) 2.5 (on 131). Between like-charged cases that differ only in the ion or the ligand, the 2741 changes were off by 67% of their measured mean size, and 92% of the 1754 of a power of ten or more had the right sign. Within one oxidation state, the 2708 changes were off by 67% of their measured mean size, and 92% of the 1736 of a power of ten or more had the right sign. The check of ωB97M-V, whose marks were 2 powers of ten, 50% and 85%, was missed. For the 270 with a ligand that we class, like this one, as binding by one donor, the mean error was +0.3, with a standard deviation of 1.9. For the 51 with this case's charges, the mean error was +0.3, with a standard deviation of 2.1. For the 19 with this ion, the mean error was +2.4, with a standard deviation of 4.2. For the 3 with this ligand, the mean error was +0.3.", "scatter": "Independent searches of one solute's outer waters scatter by about 6 kJ/mol, which here is a standard deviation of about 1.3 in the value.", "log₁₀ K of binding": {"ωB97M-V": 6.9, "PBE0-D3(BJ)": 7.0, "r²SCAN-D4": 6.9}, "agreement": "The 3 methods agree in sign, and span 0.1, or 1% of ωB97M-V's value. They share the structures and the model of the water, whose errors aren't in that spread."}, {"model": "with no outer waters", "equation": "[Fe(H₂O)₆]³⁺ + CN⁻ ⇌ [Fe(CN)(H₂O)₅]²⁺ + H₂O", "known_error": "Against 553 binding constants that were measured, or follow from measured constants, ωB97M-V's values with no outer waters were 9.3 powers of ten off on average (185% of their mean size), with a mean error of +9.3. The other methods' average misses were: PBE0-D3(BJ) 10.0, r²SCAN-D4 10.1, LC-ωPBE-D3(BJ) 10.4, CCSD(T) 9.1 (on 188). Between like-charged cases that differ only in the ion or the ligand, the 2741 changes were off by 121% of their measured mean size, and 93% of the 1754 of a power of ten or more had the right sign. Within one oxidation state, the 2708 changes were off by 120% of their measured mean size, and 93% of the 1736 of a power of ten or more had the right sign. The check of ωB97M-V, whose marks were 2 powers of ten, 50% and 85%, was missed. For the 270 with a ligand that we class, like this one, as binding by one donor, the mean error was +6.9, with a standard deviation of 5.1. For the 51 with this case's charges, the mean error was +10.5, with a standard deviation of 5.4. For the 19 with this ion, the mean error was +18.2, with a standard deviation of 9.7. For the 3 with this ligand, the mean error was +0.2.", "log₁₀ K of binding": {"ωB97M-V": 12.5, "PBE0-D3(BJ)": 14.3, "r²SCAN-D4": 13.6, "LC-ωPBE-D3(BJ)": 14.3}, "agreement": "The 4 methods agree in sign, and span 1.8, or 14% of ωB97M-V's value. They share the structures and the model of the water, whose errors aren't in that spread.", "in_another_continuum": {"ωB97M-V in C-PCM": 15.3}}], "free_energy's_parts_kJ_per_mol": {"ωB97M-V energy in a vacuum": -1240.7, "ωB97M-V SMD solvation": 1164.7, "B3LYP-D4 nuclear motion, with spin and symmetry": 4.7, "total with no outer waters": -71.4, "ωB97M-V change to the model with outer waters": 32.0, "total with 12 outer waters": -39.4}, "species": [{"species": "[Fe(H₂O)₆]³⁺", "spin": "sextet", "spins_tried": ["sextet"], "ωB97M-V_⟨S²⟩": 8.754, "coordination_number": 6, "shape": "octahedral", "bonds_to_the_centre": [{"donor": "H₂O", "B3LYP-D4_lengths_Å": [2.031, 2.032, 2.033, 2.034, 2.035, 2.036], "ωB97M-V_bond_orders": [0.27, 0.26, 0.27, 0.27, 0.27, 0.27]}], "ωB97M-V_charges_e": {"Fe": 2.03, "H₂O, on average": 0.16}, "ωB97M-V_spin_on_the_centre": 4.42, "most_positive_proton": {"on": "O", "ωB97M-V_charge_e": 0.46, "B3LYP-D4_bond_length_Å": 0.974}, "ωB97M-V_levels_eV": {"highest filled": -12.939, "lowest empty": -2.692}, "ωB97M-V_dipole_D": 3.85, "ωB97M-V_SMD_solvation_energy_kJ_per_mol": -1959.8, "B3LYP-D4_zero_point_energy_kJ_per_mol": 389.2, "symmetry_number": 24, "searched": {"relaxations by the learned potential": 264, "constitutions ranked by DFT": 7, "forms that DFT began to relax": 4}, "its_clusters_with_outer_waters": [{"hydrogen_bonds_given_to_the_outer_waters": 12, "hydrogen_bonds_taken_from_them": 2, "ωB97M-V_charge_on_them_e": 1.03, "B3LYP-D4_bonds_to_the_centre_Å": {"H₂O": [2.023, 2.024, 2.038, 2.044, 2.055, 2.057]}, "ωB97M-V_chemical_potential_less_that_with_no_outer_waters_kJ_per_mol": -102.1}, {"hydrogen_bonds_given_to_the_outer_waters": 12, "hydrogen_bonds_taken_from_them": 1, "ωB97M-V_charge_on_them_e": 1.04, "B3LYP-D4_bonds_to_the_centre_Å": {"H₂O": [2.01, 2.022, 2.025, 2.03, 2.066, 2.083]}, "ωB97M-V_chemical_potential_less_that_with_no_outer_waters_kJ_per_mol": -101.3}, {"hydrogen_bonds_given_to_the_outer_waters": 12, "hydrogen_bonds_taken_from_them": 1, "ωB97M-V_charge_on_them_e": 1.06, "B3LYP-D4_bonds_to_the_centre_Å": {"H₂O": [2.021, 2.022, 2.025, 2.046, 2.066, 2.074]}, "ωB97M-V_chemical_potential_less_that_with_no_outer_waters_kJ_per_mol": -102.6}]}, {"species": "CN⁻", "spin": "singlet", "ωB97M-V_most_negative_donor's_charge_e": -0.61, "ωB97M-V_levels_eV": {"highest filled": -9.935, "lowest empty": 2.224}, "ωB97M-V_dipole_D": 0.54, "ωB97M-V_SMD_solvation_energy_kJ_per_mol": -266.2, "B3LYP-D4_zero_point_energy_kJ_per_mol": 12.9, "symmetry_number": 1, "searched": {"relaxations by the learned potential": 88, "constitutions ranked by DFT": 1, "forms that DFT began to relax": 4}, "its_clusters_with_outer_waters": [{"hydrogen_bonds_given_to_the_outer_waters": 0, "hydrogen_bonds_taken_from_them": 3, "ωB97M-V_charge_on_them_e": -0.23, "ωB97M-V_chemical_potential_less_that_with_no_outer_waters_kJ_per_mol": -8.0}, {"hydrogen_bonds_given_to_the_outer_waters": 0, "hydrogen_bonds_taken_from_them": 3, "ωB97M-V_charge_on_them_e": -0.22, "ωB97M-V_chemical_potential_less_that_with_no_outer_waters_kJ_per_mol": -2.8}, {"hydrogen_bonds_given_to_the_outer_waters": 0, "hydrogen_bonds_taken_from_them": 5, "ωB97M-V_charge_on_them_e": -0.25, "ωB97M-V_chemical_potential_less_that_with_no_outer_waters_kJ_per_mol": -12.7}]}, {"species": "[Fe(CN)(H₂O)₅]²⁺", "spin": "sextet", "spins_tried": ["sextet"], "ωB97M-V_⟨S²⟩": 8.754, "coordination_number": 6, "shape": "octahedral", "opposite_each_other": ["C of CN and H₂O", "H₂O and H₂O", "H₂O and H₂O"], "bonds_to_the_centre": [{"donor": "C of CN", "B3LYP-D4_lengths_Å": [2.087], "ωB97M-V_bond_orders": [0.43]}, {"donor": "H₂O", "B3LYP-D4_lengths_Å": [2.049, 2.055, 2.059, 2.067, 2.086], "ωB97M-V_bond_orders": [0.25, 0.24, 0.24, 0.24, 0.2]}], "ωB97M-V_charges_e": {"Fe": 1.95, "CN": -0.7, "H₂O, on average": 0.15}, "ωB97M-V_spin_on_the_centre": 4.39, "most_positive_proton": {"on": "O", "ωB97M-V_charge_e": 0.457, "B3LYP-D4_bond_length_Å": 0.974}, "ωB97M-V_levels_eV": {"highest filled": -11.624, "lowest empty": -2.527}, "ωB97M-V_dipole_D": 15.46, "ωB97M-V_SMD_solvation_energy_kJ_per_mol": -1030.6, "B3LYP-D4_zero_point_energy_kJ_per_mol": 344.5, "symmetry_number": 4, "searched": {"relaxations by the learned potential": 528, "constitutions ranked by DFT": 54, "forms that DFT began to relax": 17}, "other_forms": [{"form": "[Fe(HCN)(OH)(H₂O)₄]²⁺", "spin": "sextet", "shape": "octahedral", "donors": {"N of HCN": 1, "H₂O": 4, "OH": 1}, "the_ligands'_movable_protons_are_on": {"C": 1}, "free_energy_above_it_with_no_outer_waters_kJ_per_mol": {"ωB97M-V": -12.8, "PBE0-D3(BJ)": -14.4, "r²SCAN-D4": -24.2, "LC-ωPBE-D3(BJ)": -19.0}}, {"form": "[Fe(HCN)(OH)(H₂O)₅]²⁺", "spin": "sextet", "shape": "pentagonal bipyramidal", "donors": {"N of HCN": 1, "H₂O": 5, "OH": 1}, "the_ligands'_movable_protons_are_on": {"C": 1}, "free_energy_above_it_with_no_outer_waters_kJ_per_mol": {"ωB97M-V": 19.8, "PBE0-D3(BJ)": 22.1, "r²SCAN-D4": 4.5, "LC-ωPBE-D3(BJ)": 21.4}}], "B3LYP-D4_harmonic_wavenumbers_cm⁻¹": "72 80 105 107 117 131 138 144 155 159 168 179 184 205 283 289 294 301 327 343 353 368 400 410 431 434 448 637 661 672 676 684 1566 1567 1572 1574 1589 2252 3706 3707 3707 3713 3725 3786 3788 3788 3789 3805", "B3LYP-D4_atoms_Å": "Fe 0.000 0.000 0.000; C -0.539 -1.691 1.098; N -0.836 -2.637 1.712; O 1.676 0.286 1.154; O 1.117 -1.052 -1.384; O -1.060 1.292 1.203; O 0.559 1.682 -1.099; O -1.632 -0.143 -1.230; H 2.401 0.822 0.785; H 2.082 -0.466 1.621; H 0.638 -1.693 -1.940; H 1.913 -1.507 -1.054; H -1.743 1.850 0.790; H -0.562 1.856 1.821; H 1.339 1.626 -1.678; H 0.585 2.552 -0.663; H -1.588 0.270 -2.112; H -2.091 -0.995 -1.332", "forms_compared_with_outer_waters": {"about": "Each is from its own search, and as DFT left it. Their free energies are by ωB97M-V and the learned potential's vibrations, and are unsure by about 10 kJ/mol. ", "forms": [{"form": "[Fe(CN)(H₂O)₅]²⁺", "spin": "sextet", "shape": "octahedral", "donors": {"C of CN": 1, "H₂O": 5}, "free_energy_kJ_per_mol": 0}, {"form": "[Fe(HCN)(OH)(H₂O)₄]²⁺", "spin": "sextet", "shape": "octahedral", "donors": {"N of HCN": 1, "H₂O": 4, "OH": 1}, "the_ligands'_movable_protons_are_on": {"C": 1}, "free_energy_kJ_per_mol": 19}]}, "its_clusters_with_outer_waters": [{"hydrogen_bonds_given_to_the_outer_waters": 10, "hydrogen_bonds_taken_from_them": 1, "ωB97M-V_charge_on_them_e": 0.84, "B3LYP-D4_bonds_to_the_centre_Å": {"C of CN": [2.146], "H₂O": [2.043, 2.044, 2.049, 2.058, 2.06]}, "ωB97M-V_chemical_potential_less_that_with_no_outer_waters_kJ_per_mol": -86.9}], "the_first_cluster's_B3LYP-D4_atoms_Å": "Fe 0.000 0.000 0.000; C -0.414 -1.903 0.900; N -0.592 -2.937 1.412; O 1.850 0.131 0.892; O 0.921 -0.899 -1.586; O -0.878 0.934 1.592; O 0.282 1.866 -0.800; O -1.780 -0.064 -1.034; H 2.567 0.450 0.279; H 2.215 -0.715 1.278; H 0.371 -1.386 -2.258; H 1.776 -1.400 -1.431; H -1.672 1.515 1.385; H -1.090 0.397 2.406; H 0.970 1.948 -1.529; H -0.521 2.372 -1.089; H -1.695 0.296 -1.965; H -2.172 -0.970 -1.139; O -0.696 -2.049 -3.382; H -1.428 -2.415 -2.834; H -0.402 -2.763 -3.967; O 3.794 0.615 -0.923; H 3.820 -0.357 -1.102; H 4.691 0.872 -0.660; O -1.962 3.154 -1.562; H -2.348 2.706 -2.332; H -1.904 4.091 -1.808; O 3.032 -2.143 1.682; H 3.842 -2.009 2.198; H 2.548 -2.891 2.121; O -1.434 -0.547 3.747; H -1.233 -1.461 3.485; H -0.837 -0.366 4.490; O 4.185 -4.219 -2.440; H 3.471 -4.752 -2.826; H 4.747 -3.983 -3.195; O 2.202 2.069 -2.596; H 2.875 1.539 -2.103; H 2.020 1.564 -3.403; O 3.249 -2.034 -1.071; H 3.249 -2.250 -0.111; H 3.585 -2.824 -1.559; O -1.476 0.615 -3.591; H -1.151 -0.293 -3.778; H -0.704 1.188 -3.716; O -2.887 2.534 0.978; H -3.738 2.071 0.935; H -2.681 2.782 0.048; O -2.675 -2.575 -1.524; H -2.487 -3.204 -0.809; H -3.605 -2.718 -1.760; O 1.575 -4.142 2.823; H 1.801 -5.022 2.484; H 0.727 -3.911 2.386"}], "notes_on_the_results": {"doubts": ["[Fe(CN)(H₂O)₅]²⁺: In a cluster with outer waters: It has an imaginary wavenumber of 112i cm⁻¹, which was counted as real, so it may not be a minimum."]}, "run_times": ["a search by a learned potential (OrbMol-v2, with a cheap continuum), with single points by B3LYP-D4 in C-PCM water in PySCF, 4 runs (2 to 22 atoms): 18 to 276 s each on 8 vCPUs (AMD EPYC, Intel Xeon).", "relaxation of the likeliest forms by B3LYP-D4 in C-PCM water, in PySCF, 4 runs (18 to 22 atoms): 478 to 643 s each on 8 vCPUs (AMD EPYC).", "a search by a learned potential (OrbMol-v2, with a cheap continuum), with single points and forces by B3LYP-D4 in C-PCM water in PySCF, 3 runs (21 to 22 atoms): 166 to 495 s each on 8 vCPUs (AMD EPYC).", "relaxation of the likeliest forms by B3LYP-D4 in C-PCM water, in PySCF, 2 runs (2 to 3 atoms): 17 to 29 s each on 4 vCPUs (AMD EPYC).", "vibrations by B3LYP-D4 in C-PCM water, in PySCF, 2 runs (2 to 3 atoms): 5 to 7 s each on 4 vCPUs (AMD EPYC).", "def2-TZVPD single points in PySCF, in four functionals in SMD water, and in ωB97M-V also in C-PCM and a vacuum, 13 runs (2 to 22 atoms): 11 to 1,003 s each on 4 vCPUs (AMD EPYC, Intel Xeon).", "vibrations by B3LYP-D4 in C-PCM water, in PySCF, 4 runs (18 to 21 atoms): 302 to 594 s each on 16 vCPUs (AMD EPYC, Intel Xeon).", "a search of outer waters by a learned potential (OrbMol-v2, with a cheap continuum), 8 runs (38 to 55 atoms): 283 to 1,110 s each on 32 vCPUs (AMD EPYC, Intel Xeon).", "relaxation with outer waters by B3LYP-D4 in C-PCM water, in PySCF, 8 runs (38 to 55 atoms): 224 to 1,821 s each on 16 vCPUs (AMD EPYC, Intel Xeon).", "vibrations with outer waters by B3LYP-D4 in C-PCM water, in PySCF, 15 runs (38 to 55 atoms): 590 to 2,462 s each on 32 vCPUs (AMD EPYC, Intel Xeon).", "def2-TZVPD single points in PySCF, in three functionals in SMD water, 5 runs (54 to 55 atoms): 1,292 to 1,983 s each on 16 vCPUs (AMD EPYC, Intel Xeon).", "def2-TZVPD single points in PySCF, in three functionals in SMD water, 3 runs (38 atoms): 683 to 754 s each on 8 vCPUs (AMD EPYC).", "a search by a learned potential (OrbMol-v2, with a cheap continuum and a closed-shell stand-in for the centre), with single points and forces by B3LYP-D4 in C-PCM water in PySCF (18 atoms): 301 s on 8 vCPUs (AMD EPYC)."]}